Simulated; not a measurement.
{"material": "Mo(110) on Si-ended RuSi(111) (caesium chloride structure)", "family": "metal films on silicides and a germanide", "design": {"metal": "Mo(110)", "substrate": "RuSi(111):Si"}, "interface": "Mo(110) on Si-ended RuSi(111) (caesium chloride structure)", "metal_structure": "bcc", "model": "A clean film on a clean face, at 0 K. It is strained to a common cell with at least six of its atoms to a layer, and never to a smaller one or a multiple of that, even where the two lattices match, so it usually meets the face at many different sites. The work of adhesion is the work to part them, or twice the metal's surface energy if that is less. The contact angle follows from it by the Young–Dupré equation.", "method": "r²SCAN+rVV10 with PAW at 450 eV, in the DFT code. The learned potential PET-MAD searched for the face's reconstruction and the film's placing, and DFT relaxed the lowest that it found, with the ceramic's lower half held and the film's outer layers rigid. There is no dipole correction. Each material's crystal and surface energy, and an insulator's band edges, were calculated once beforehand, and aren't among this design's timed runs.", "check_against_measurements": {"summary": "No measurement of wetting was found for these crystals, so the values are unchecked. On insulating oxides and halides, the same method's changes were 0.73 J/m² off, against 0.84 for predicting none.", "properties": {}}, "warnings": ["This face's ending names its highest atoms, or an ionic crystal's highest cation, which needn't make up its whole outer plane."], "work_of_adhesion_J_per_m2": 4.16, "work_to_part_J_per_m2": 4.16, "work_to_part_before_sides_relax_J_per_m2": 4.89, "work_to_part_by_PET_MAD_J_per_m2": 3.6, "given_back_as_sides_relax_J_per_m2": {"film": 0.39, "ceramic": 0.34}, "contact_angle_degrees": 76, "metal_surface_energy_J_per_m2": 3.37, "ceramic_surface_energy_mean_of_both_faces_J_per_m2": 2.55, "first_layer_above_highest_ceramic_atom_angstrom": 1.85, "first_layer_to_nearest_ceramic_atom": {"Mo–Ru": {"least_angstrom": 2.79, "mean_angstrom": 3.01, "film_atoms": 8, "film_atoms_near_the_least": 5, "near_means_within_angstrom": 0.35}, "Mo–Si": {"least_angstrom": 2.33, "mean_angstrom": 2.51, "film_atoms": 8, "film_atoms_near_the_least": 7, "near_means_within_angstrom": 0.35}}, "in_the_top_angstrom_of_a_cell_of_the_bare_face": "1 Si and 1 Ru", "area_angstrom2": 58.6, "film_principal_strains": [0.0521, -0.0037], "angle_as_laid_between_film_shortest_in_plane_bond_and_face_shortest_repeat_degrees": 8.9, "k_mesh": [4, 3, 1], "crystals": ["RuSi is indexed in Pm-3m, with a = 2.908 Å, as DFT relaxed it. It started from the Materials Project's entry mp-381, which PET-MAD relaxed first."], "structure_relaxed_by_PET_MAD": {"cell_angstrom": [[6.169, 3.562, 0.0], [-4.113, 7.123, 0.0], [0.0, 0.0, 26.779]], "elements": ["Ru", "Ru", "Ru", "Ru", "Si", "Si", "Si", "Si", "Ru", "Ru", "Ru", "Ru", "Si", "Si", "Si", "Si", "Ru", "Ru", "Ru", "Ru", "Si", "Si", "Si", "Si", "Ru", "Ru", "Ru", "Ru", "Si", "Si", "Si", "Si", "Ru", "Ru", "Ru", "Ru", "Si", "Si", "Si", "Si", "Mo", "Mo", "Mo", "Mo", "Mo", "Mo", "Mo", "Mo", "Mo", "Mo", "Mo", "Mo", "Mo", "Mo", "Mo", "Mo", "Mo", "Mo", "Mo", "Mo", "Mo", "Mo", "Mo", "Mo", "Mo", "Mo", "Mo", "Mo", "Mo", "Mo", "Mo", "Mo"], "positions_angstrom": [[2.056, 5.936, 5.5], [-2.056, 5.936, 5.5], [4.113, 2.374, 5.5], [-0.0, 2.374, 5.5], [4.113, 7.123, 6.13], [-0.0, 7.123, 6.13], [6.169, 3.562, 6.13], [2.056, 3.562, 6.13], [-0.0, 4.749, 7.111], [2.056, 8.311, 7.111], [2.056, 1.187, 7.111], [4.113, 4.749, 7.111], [2.056, 5.936, 7.823], [-2.056, 5.936, 7.823], [4.113, 2.374, 7.823], [0.0, 2.374, 7.823], [-2.056, 3.562, 8.686], [-0.0, 7.123, 8.686], [0.0, 0.0, 8.686], [2.056, 3.562, 8.686], [-0.004, 4.759, 9.482], [2.05, 8.336, 9.512], [2.059, 1.155, 9.502], [4.114, 4.758, 9.494], [2.055, 6.024, 10.33], [-2.063, 5.868, 10.377], [4.086, 2.358, 10.36], [0.024, 2.365, 10.36], [-2.047, 3.546, 11.16], [0.022, 7.147, 11.306], [-0.052, 0.015, 11.208], [2.072, 3.554, 11.142], [0.161, 4.755, 11.996], [1.955, 8.449, 12.202], [2.028, 1.018, 12.038], [4.082, 4.786, 11.974], [2.074, 6.111, 12.714], [-1.896, 5.57, 12.804], [3.704, 2.517, 12.774], [0.095, 2.419, 12.809], [5.094, 5.155, 14.822], [2.363, 4.608, 14.605], [-0.548, 4.224, 14.698], [2.908, 7.472, 14.729], [0.087, 6.976, 14.314], [-2.875, 6.587, 14.712], [0.672, 9.616, 14.846], [1.854, 2.019, 14.702], [0.175, 0.522, 16.899], [3.457, 3.594, 16.894], [0.656, 3.17, 16.857], [3.967, 6.256, 16.863], [1.165, 5.83, 16.767], [-1.62, 5.419, 16.836], [1.71, 8.46, 16.863], [-1.109, 8.05, 16.811], [5.16, 5.159, 19.056], [2.332, 4.714, 19.056], [-0.495, 4.269, 19.056], [2.846, 7.385, 19.056], [0.019, 6.94, 19.056], [-2.808, 6.495, 19.056], [0.533, 9.611, 19.056], [1.818, 2.042, 19.056], [0.148, 0.484, 21.279], [3.489, 3.601, 21.279], [0.662, 3.156, 21.279], [4.003, 6.272, 21.279], [1.176, 5.827, 21.279], [-1.652, 5.382, 21.279], [1.69, 8.498, 21.279], [-1.138, 8.053, 21.279]]}, "structure_relaxed_by_DFT": {"cell_angstrom": [[6.169, 3.562, 0.0], [-4.113, 7.123, 0.0], [0.0, 0.0, 26.779]], "elements": ["Ru", "Ru", "Ru", "Ru", "Si", "Si", "Si", "Si", "Ru", "Ru", "Ru", "Ru", "Si", "Si", "Si", "Si", "Ru", "Ru", "Ru", "Ru", "Si", "Si", "Si", "Si", "Ru", "Ru", "Ru", "Ru", "Si", "Si", "Si", "Si", "Ru", "Ru", "Ru", "Ru", "Si", "Si", "Si", "Si", "Mo", "Mo", "Mo", "Mo", "Mo", "Mo", "Mo", "Mo", "Mo", "Mo", "Mo", "Mo", "Mo", "Mo", "Mo", "Mo", "Mo", "Mo", "Mo", "Mo", "Mo", "Mo", "Mo", "Mo", "Mo", "Mo", "Mo", "Mo", "Mo", "Mo", "Mo", "Mo"], "positions_angstrom": [[2.056, 5.936, 5.5], [-2.056, 5.936, 5.5], [4.113, 2.374, 5.5], [-0.0, 2.374, 5.5], [4.113, 7.123, 6.13], [-0.0, 7.123, 6.13], [6.169, 3.562, 6.13], [2.056, 3.562, 6.13], [-0.0, 4.749, 7.111], [2.056, 8.311, 7.111], [2.056, 1.187, 7.111], [4.113, 4.749, 7.111], [2.056, 5.936, 7.823], [-2.056, 5.936, 7.823], [4.113, 2.374, 7.823], [0.0, 2.374, 7.823], [-2.056, 3.562, 8.686], [0.0, 7.123, 8.686], [0.0, 0.0, 8.686], [2.056, 3.562, 8.686], [-0.005, 4.76, 9.474], [2.049, 8.333, 9.493], [2.057, 1.149, 9.492], [4.117, 4.76, 9.48], [2.058, 6.023, 10.332], [-2.064, 5.869, 10.364], [4.086, 2.351, 10.358], [0.036, 2.357, 10.39], [-2.034, 3.55, 11.168], [0.021, 7.143, 11.261], [-0.047, 0.014, 11.179], [2.076, 3.568, 11.138], [0.15, 4.77, 11.99], [1.966, 8.458, 12.162], [2.046, 0.989, 12.05], [4.07, 4.775, 11.98], [2.067, 6.128, 12.701], [-1.912, 5.602, 12.779], [3.72, 2.479, 12.739], [0.106, 2.426, 12.78], [5.076, 5.166, 14.76], [2.372, 4.632, 14.586], [-0.56, 4.247, 14.638], [2.903, 7.485, 14.685], [0.019, 7.004, 14.216], [-2.886, 6.604, 14.697], [0.677, 9.625, 14.806], [1.84, 2.032, 14.666], [0.166, 0.51, 16.852], [3.464, 3.606, 16.849], [0.642, 3.174, 16.806], [3.986, 6.251, 16.834], [1.17, 5.819, 16.719], [-1.618, 5.429, 16.779], [1.718, 8.461, 16.82], [-1.104, 8.061, 16.766], [5.162, 5.161, 18.972], [2.334, 4.716, 18.972], [-0.493, 4.271, 18.972], [2.848, 7.387, 18.972], [0.021, 6.942, 18.972], [-2.807, 6.497, 18.972], [0.535, 9.614, 18.972], [1.82, 2.045, 18.972], [0.149, 0.486, 21.194], [3.491, 3.603, 21.194], [0.663, 3.158, 21.194], [4.005, 6.274, 21.194], [1.177, 5.829, 21.194], [-1.65, 5.384, 21.194], [1.691, 8.5, 21.194], [-1.136, 8.055, 21.194]]}, "run_times": ["search of a film's placings with PET-MAD (72 atoms): 51 s on 16 vCPUs (AMD EPYC).", "r²SCAN+rVV10 relaxation of a slab, 5 runs (32 to 72 atoms): 42 to 265 s each on 16 vCPUs (AMD EPYC)."]}